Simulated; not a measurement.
{"formula": "Na4U3HfN8", "space_group": "R-3m", "property": "Bader charges", "method": {"name": "r²SCAN, with Bader's analysis of the density", "program": "our DFT code", "known_error": "In our tests on over 100 crystals, our DFT code's and VASP's mean charges of an element differed by 0.01 e in the median, and by about 0.3 e at most, in perchlorates, where our DFT code's match a calculation with all the electrons."}, "notes": ["Sites are numbered by element in the order of the structure's list, and are given only where an element's atoms differ by 0.05 e or more.", "A range is over the atoms of one site, which the magnetic order or its distortion makes unlike.", "A Bader charge is not an oxidation state: in a salt it's usually smaller, and in an alloy it also counts how the atoms share the space.", "Our own script averages the atoms' charges, and gives any maximum of the density on a bond between two like atoms of a non-metal or metalloid to those atoms.", "The values leave out spin–orbit coupling.", "The remaining notes are on the crystal's structure and ground state.", "A partly filled 5f shell has several states in r²SCAN, and a calculation can end in one that is up to 0.1 eV per atom above the lowest, with another gap and another ranking of the magnetic orders. In our tests against measurement, r²SCAN bound U₂N₃ too strongly, by 0.12 to 0.15 eV per atom, though it had UN's formation energy right.", "The ground state's moments on uranium are the spins alone, without the orbital moments that spin–orbit coupling brings. The real moments on uranium, and their order, may be quite different, or they may vanish.", "r²SCAN puts the filled 5f levels of uranium too high and the empty ones too low, so the real gap may be much wider than r²SCAN's.", "The ground state's band edges weren't searched for again with spin–orbit coupling, so its gap with that may be too wide. The ground state's two gaps alone don't show whether spin–orbit coupling has inverted the bands.", "With spin–orbit coupling a gap in r²SCAN is usually too narrow, unless the bands are inverted, so it needn't be nearer the real one than the gap without.", "r²SCAN can choose the wrong magnetic order, or give one to a crystal that really has none."], "caution": "The crystal's structure or ground state is in some doubt; see the notes after the results.", "structure": {"cell": {"a": 6.866, "c": 16.903}, "sites": [["Na", "3a", 0, 0, 0], ["Na", "9e", 0.5, 0, 0], ["U", "9d", 0.5, 0, 0.5], ["Hf", "3b", 0, 0, 0.5], ["N", "6c", 0, 0, 0.229], ["N", "18h", 0.1662, 0.8338, 0.1048]], "relaxed_in": "r²SCAN", "starting_structure": "a calculated one from the Alexandria database"}, "values": {"mean_charges_e": {"Na": 0.84, "U": 2.4, "Hf": 2.39, "N": -1.62}, "charges_of_unlike_sites_e": {"U": {"from": 2.36, "to": 2.47}, "N1": -1.56, "N2": -1.64}, "mean_basin_volumes_Å3": {"Na": 8.9, "U": 16.2, "Hf": 11.6, "N": 16.8}}, "ground_state": {"method": "r²SCAN", "program": "our DFT code", "energy_above_hull_meV_per_atom": 8, "magnetic_order": "antiferromagnetic"}, "notes_on_the_results": {"notes": ["The remaining notes are on the crystal's structure and ground state.", "In its magnetic order, a distortion strains the crystal by up to 0.3% and shifts atoms by up to 0.05 Å, which is averaged out in the structure that is given."]}, "run_times": {"this_property": ["Our DFT code, r²SCAN single point with Bader charges (32 atoms, 512 k-points, spin-polarised): 11 min on 16 vCPUs (Intel Xeon)."]}}